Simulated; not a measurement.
{"formula": "Rb2MnP2S6", "space_group": "P2_1/c", "property": "a calculation that gave no result", "of": {"calculation": "magnetocrystalline anisotropy", "settings": {"functional": "r2SCAN", "self-consistent": false}}, "method": {"name": "magnetocrystalline anisotropy, for the crystal as relaxed in r²SCAN+rVV10", "program": "dft"}, "notes": ["The remaining notes are on the crystal's structure and ground state.", "Without a U, the gap in r²SCAN+rVV10 of a compound with moments on an open d shell can be several times too narrow.", "r²SCAN+rVV10 can choose the wrong magnetic order, or give one to a crystal that really has none."], "structure": {"cell": {"a": 6.124, "b": 12.239, "c": 8.991, "beta": 124.55}, "sites": [["Rb", "4e", 0.2949, 0.1745, 0.5244], ["Mn", "2a", 0, 0, 0], ["P", "4e", 0.3423, 0.5408, 0.3728], ["S", "4e", 0.0443, 0.0698, 0.7451], ["S", "4e", 0.2235, 0.6689, 0.4534], ["S", "4e", 0.4727, 0.0774, 0.2481]], "relaxed_in": "r²SCAN+rVV10", "starting_structure": "a measured one from the Crystallography Open Database"}, "ground_state": {"method": "r²SCAN+rVV10", "program": "dft", "energy_above_hull_meV_per_atom": 0, "magnetic_order": "antiferromagnetic"}, "notes_on_the_results": {"notes": ["The anisotropy is not settled, since the spins' response to spin–orbit coupling comes out unstable. An unstable response may be the method's fault, or the calculated collinear order may be no minimum."]}, "run_times": {"this_calculation": ["r²SCAN single point with force-theorem magnetic anisotropy, stopped by an error, 3 runs (44 atoms, 12 k-points, spin-polarised): 2.8 to 3.8 min each on 16 vCPUs (AMD EPYC), summing to 9.8 min."]}}